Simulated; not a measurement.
{"formula": "AgTiO(PO4)", "space_group": "Pna2_1", "property": "effective masses", "method": {"name": "r²SCAN without spin–orbit coupling or phonons, as the bare bands' conductivity masses, averaged over each edge's carriers at 300 K", "program": "The DFT code and BoltzTraP2 26.3.1"}, "notes": ["A carrier's mass is the harmonic mean over directions.", "The distance to the next band is the least at one k-point, among the states within 0.1 eV of the edge.", "A density-of-states mass gives the effective density of states at 300 K, and can lie under the conductivity mass where a band isn't parabolic.", "Values are capped at 50 mₑ. A heavier mass is only rough, and the interpolation's noise can make it far too light.", "Coordinates of k are in the reciprocal axes of the conventional cell.", "The remaining notes are on the crystal's structure and ground state.", "r²SCAN puts Cu's and Ag's filled d levels too high, so such a compound's gap is typically 0.8 to 1.5 eV too narrow, and can close."], "caution": "Some of these results are doubtful; see the notes after them.", "structure": {"cell": {"a": 12.517, "b": 6.296, "c": 10.52}, "sites": [["Ag", "4a", 0.1117, 0.2478, 0], ["Ag", "4a", 0.1575, 0.8189, 0.3162], ["Ti", "4a", 0.1297, 0.5376, 0.6023], ["Ti", "4a", 0.2184, 0.7955, 0.8734], ["P", "4a", 0.026, 0.3469, 0.3313], ["P", "4a", 0.1834, 0.0436, 0.6046], ["O", "4a", 0.0106, 0.4181, 0.1923], ["O", "4a", 0.0332, 0.5414, 0.4202], ["O", "4a", 0.0659, 0.802, 0.8738], ["O", "4a", 0.1078, 0.2337, 0.6077], ["O", "4a", 0.1215, 0.8469, 0.5615], ["O", "4a", 0.1291, 0.2154, 0.3395], ["O", "4a", 0.2021, 0.5621, 0.7432], ["O", "4a", 0.2233, 0.5802, 0.0106], ["O", "4a", 0.2322, 0.0122, 0.7375], ["O", "4a", 0.2487, 0.0056, 0.9886]], "relaxed_in": "r²SCAN", "starting_structure": "a calculated one from the Materials Project"}, "values": {"electron_mass_mₑ": 15, "electron_masses_by_direction_mₑ": {"along b": 9.8, "along c": 13, "along a": "over 50"}, "electron_density_of_states_mass_mₑ": 11, "effective_density_of_conduction_states_at_300_K_per_cm3": 8.6e+20, "conduction_bottom_at": "Γ", "distance_to_the_next_conduction_band_eV": 0.0, "hole_mass_mₑ": 8.1, "hole_masses_by_direction_mₑ": {"along b": 5.1, "along a": 6.4, "along c": "over 50"}, "hole_density_of_states_mass_mₑ": 8.6, "effective_density_of_valence_states_at_300_K_per_cm3": 6.3e+20, "valence_top_at": "near k = (0, 0.43, 0)", "distance_to_the_next_valence_band_eV": 0.0}, "ground_state": {"method": "r²SCAN", "program": "dft", "energy_above_hull_meV_per_atom": 17, "magnetic_order": "none"}, "notes_on_the_results": {"notes": ["Electrons, whose edge lies at Γ: 9.79 mₑ along b, 13.4 along c and 57 along a, with a harmonic mean of 15.5. Their density-of-states mass, with all bands and valleys, is 10.6 mₑ. At the edge's own wavevector, the next band lies 0.04 eV higher. Among the states within 0.1 eV of the edge, that vertical distance falls to zero.", "Holes, whose edge lies at a point near k = (0, 0.43, 0): 5.10 mₑ along b, 6.38 along a and 53 along c, with a harmonic mean of 8.07. Their density-of-states mass, with all bands and valleys, is 8.59 mₑ. At the edge's own wavevector, the next band lies 0.01 eV lower. Among the states within 0.1 eV of the edge, that vertical distance falls to zero."], "on_the_method": {"known_error": "We have no test on bands as narrow as its electrons' and holes', whose masses depend strongly on the functional, and whose real carriers often hop as small polarons."}}, "run_times": {"this_property": ["r²SCAN single point with band energies, 8 runs (64 atoms, 12 k-points): from 28 s (bands at 1 k-point) to 5.6 min (bands at 160 k-points) on 16 vCPUs, summing to 23 min.", "BoltzTraP2, band interpolation and Boltzmann transport (64 atoms, 26 bands, 168 irreducible k-points): 6 s on 4 vCPUs (AMD EPYC).", "Together these used 6.1 vCPU-hours."]}}